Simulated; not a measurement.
{"formula": "BaAgPdF6", "space_group": "P1", "property": "phonon spectrum", "method": {"name": "harmonic phonons by finite displacements in r²SCAN", "program": "The DFT code for the forces and phonopy 4.13 for the dynamical matrices, with our own scripts for the force constants, their interpolation and the sums", "known_error": "In our tests of r²SCAN on magnetic insulators, mostly with a U, the highest optical frequency at Γ, without any longitudinal shift, was typically 1% from the measured one and at worst 35% (17 crystals), and the entropy, which lacks the spins' part, up to 22% too low (4). Those tests had phonopy's usual interpolation, and not this one, which hasn't been tested against measurement. It's least sure for the softest sound waves, which it can make too stiff or too soft, and so for the displacements, above all in layers, chains or molecules."}, "notes": ["The force constants are from frozen waves at 8 distinct wavevectors, on a superlattice that is at least 8 Å across.", "The LO–TO splitting is from Born charges and ε∞ found by perturbation theory with PBEsol+U, on the crystal as relaxed in PBEsol+U, with a U of 3.5 eV on Pd, so the longitudinal modes and the highest frequency are less sure than the rest.", "The optical frequencies at Γ are without the shift of the longitudinal modes.", "On a superlattice under 10 Å across the displacements may be off by 5% or more, since it has few of the long waves on which they rest.", "The sums over the modes are given whether or not the crystal survives to each temperature, and leave out anharmonicity, thermal expansion and the spins' part.", "An instability between the calculated wavevectors could be missed, as could a weak one to a uniform strain.", "The Debye temperature is that of a Debye spectrum with the same mean frequency, and can lie far from the usual one, which rests on the sound waves.", "Wavevectors q are in the reciprocal axes of the conventional cell.", "The remaining notes are on the crystal's structure and ground state.", "r²SCAN can choose the wrong magnetic order, or give one to a crystal that really has none."], "caution": "The crystal's structure or ground state is in some doubt; see the notes after the results.", "structure": {"cell": {"a": 4.39, "b": 5.641, "c": 5.853, "alpha": 62.23, "beta": 89.82, "gamma": 90.1}, "sites": [["Ag", "1a", 0, 0, 0], ["Ba", "1a", 0.4363, 0.3428, 0.3136], ["Pd", "1a", 0.7182, 0.6737, 0.6563], ["F", "1a", 0.4748, 0.8888, 0.2895], ["F", "1a", 0.4758, 0.7973, 0.8618], ["F", "1a", 0.4789, 0.3432, 0.7719], ["F", "1a", 0.9472, 0.0093, 0.5568], ["F", "1a", 0.9498, 0.5609, 0.4343], ["F", "1a", 0.9467, 0.4179, 0.0245]], "relaxed_in": "r²SCAN", "starting_structure": "a calculated one from the Alexandria database"}, "values": {"has_imaginary_modes": false, "highest_frequency_cm-1": 560, "optical_frequencies_at_gamma_cm-1": [35, 72, 84, 101, 106, 119, 123, 128, 134, 189, 203, 221, 231, 237, 251, 253, 270, 271, 315, 335, 348, 503, 511, 522], "highest_longitudinal_frequency_at_gamma_cm-1": 559, "frequencies_at_zone_boundary_cm-1": {"q = (1/2, 0, 1/2)": [26, 50, 58, 65, 79, 81, 92, 110, 115, 132, 146, 161, 170, 183, 202, 215, 240, 254, 263, 276, 302, 322, 349, 361, 497, 508, 533], "q = (1/2, 1/2, 0)": [27, 47, 59, 66, 82, 90, 98, 106, 121, 125, 141, 161, 170, 192, 202, 226, 238, 247, 261, 281, 297, 320, 340, 394, 491, 517, 526], "q = (0, 0, 1/2)": [29, 48, 51, 63, 72, 82, 89, 108, 118, 133, 143, 148, 184, 187, 211, 235, 246, 251, 257, 274, 280, 335, 346, 356, 498, 513, 546], "q = (0, 1/2, 0)": [31, 37, 49, 57, 73, 85, 90, 109, 121, 133, 139, 147, 194, 197, 213, 234, 243, 251, 258, 271, 282, 320, 345, 388, 493, 510, 551], "q = (1/2, 1/2, 1/2)": [31, 44, 60, 70, 79, 81, 105, 112, 118, 130, 143, 152, 173, 190, 199, 218, 245, 248, 261, 278, 298, 321, 345, 401, 491, 515, 523], "q = (0, 1/2, 1/2)": [31, 38, 50, 56, 72, 82, 95, 120, 121, 129, 139, 151, 182, 198, 224, 233, 234, 247, 263, 272, 286, 316, 336, 379, 492, 511, 560], "q = (1/2, 0, 0)": [48, 58, 59, 71, 74, 84, 103, 106, 110, 117, 130, 152, 179, 191, 215, 228, 238, 249, 264, 278, 284, 318, 346, 352, 500, 508, 544]}, "dispersion_cm-1": {"(ζ, 0, 0)": {"ζ = 0": [0, 0, 0, 48, 73, 84, 101, 113, 123, 128, 133, 136, 191, 205, 224, 231, 237, 253, 258, 270, 279, 317, 347, 350, 504, 512, 545], "ζ = 1/4*": [32, 35, 49, 70, 76, 81, 99, 107, 116, 125, 134, 140, 187, 198, 220, 227, 242, 246, 262, 276, 280, 318, 347, 351, 502, 510, 544], "ζ = 1/2": [48, 58, 59, 71, 74, 84, 103, 106, 110, 117, 130, 152, 179, 191, 215, 228, 238, 249, 264, 278, 284, 318, 346, 352, 500, 508, 544]}, "(0, ζ, 0)": {"ζ = 0": [0, 0, 0, 35, 75, 84, 101, 106, 119, 126, 134, 149, 196, 205, 222, 236, 239, 253, 258, 270, 273, 320, 345, 349, 503, 521, 543], "ζ = 1/4*": [27, 29, 37, 52, 72, 82, 94, 108, 116, 130, 138, 149, 194, 207, 214, 237, 241, 252, 257, 268, 278, 320, 344, 369, 497, 517, 547], "ζ = 1/2": [31, 37, 49, 57, 73, 85, 90, 109, 121, 133, 139, 147, 194, 197, 213, 234, 243, 251, 258, 271, 282, 320, 345, 388, 493, 510, 551]}, "(0, 0, ζ)": {"ζ = 0": [0, 0, 0, 35, 77, 85, 101, 106, 119, 123, 131, 159, 190, 204, 221, 233, 238, 251, 254, 271, 277, 320, 348, 369, 503, 511, 539], "ζ = 1/4*": [26, 30, 38, 57, 74, 79, 95, 103, 119, 129, 138, 154, 185, 199, 216, 233, 244, 250, 254, 273, 278, 327, 348, 363, 500, 512, 542], "ζ = 1/2": [29, 48, 51, 63, 72, 82, 89, 108, 118, 133, 143, 148, 184, 187, 211, 235, 246, 251, 257, 274, 280, 335, 346, 356, 498, 513, 546]}}, "density_of_states": {"bin_width_cm-1": 40, "percent_of_modes": [5, 14, 14, 11, 7, 9, 13, 6, 6, 3, 0, 0, 7, 4]}, "mean_frequency_cm-1": 215, "mean_frequency_by_element_cm-1": {"Ag": 61, "Ba": 103, "Pd": 218, "F": 259}, "debye_temperature_of_the_mean_frequency_K": 413, "widest_gap_cm-1": 90, "branch_groups": [{"branches": 21, "range_cm-1": [0, 302], "kinetic_energy_percent": {"F": 61, "Ag": 14, "Ba": 14, "Pd": 10}}, {"branches": 3, "range_cm-1": [313, 401], "kinetic_energy_percent": {"F": 91}}, {"branches": 3, "range_cm-1": [491, 560], "kinetic_energy_percent": {"F": 81, "Pd": 19}}], "zero_point_energy_meV_per_atom": 40.0, "vibrational_free_energy_meV_per_atom": {"50 K": 39, "100 K": 35, "200 K": 17, "298 K": -12, "600 K": -139, "1000 K": -367}, "vibrational_entropy_J_per_K_mol_atoms": {"50 K": 4.6, "100 K": 11.6, "200 K": 23.3, "298 K": 31.7, "600 K": 48.1, "1000 K": 60.6}, "isochoric_heat_capacity_J_per_K_mol_atoms": {"50 K": 7.1, "100 K": 13.5, "200 K": 19.9, "298 K": 22.2, "600 K": 24.2, "1000 K": 24.7}, "isochoric_specific_heat_at_298_K_J_per_g_K": 0.43, "mean_on_site_force_constant_N_per_m": {"Ag": 30, "Ba": 105, "Pd": 479, "F": 94}, "rms_displacement_along_one_axis_at_298_K_Å": {"Ag": 0.177, "Ba": 0.106, "Pd": 0.097, "F": 0.137}, "rms_displacement_along_one_axis_at_0_K_Å": {"Ag": 0.056, "Ba": 0.039, "Pd": 0.037, "F": 0.069}, "rms_displacement_by_axis_at_298_K_Å": {"Ag": {"a": 0.226, "b": 0.142, "c": 0.146}, "Ba": {"a": 0.092, "b": 0.112, "c": 0.11}, "Pd": {"a": 0.11, "b": 0.089, "c": 0.09}, "F": {"a": 0.144, "b": 0.133, "c": 0.132}}}, "ground_state": {"method": "r²SCAN", "program": "dft", "energy_above_hull_meV_per_atom": 20, "magnetic_order": "antiferromagnetic"}, "notes_on_the_results": {"notes": ["For the interpolation, each force constant, apart from the dipoles' part, which is summed by Ewald's method, is shared among its pair's periodic images, with weights that fall as the seventh power of their distance, and the shares are then adjusted to meet Born and Huang's conditions of rotational invariance and zero stress. That leaves the modes at the superlattice's own wavevectors as they were calculated.", "The zone's boundary is listed only where a wave doubles the cell. The softest mode there has 54% of its kinetic energy on Ag, 24% on Ba and 18% on F. Ag moves furthest.", "The forces are those of its calculated antiferromagnetic order at 0 K.", "The dispersion's lines are in the reciprocal axes of the conventional cell, and run from Γ up to the wave that doubles the primitive cell. A point with * is interpolated, which is least sure for the lowest branches, and can make a real mode imaginary, or an imaginary one real. At ζ = 0 the longitudinal modes have their shift for that direction. On a superlattice under 10 Å across, a low mode with * can be off by half or more, as one was in our test of HfVGe.", "The remaining notes are on the crystal's structure and ground state.", "Without a U, the gap in r²SCAN of a compound with moments on an open d shell can be several times too narrow."]}, "run_times": {"this_property": ["r²SCAN single point, 244 runs (spin-polarised): from 14 s (18 atoms, 144 k-points) to 1.7 min (36 atoms, 72 k-points) on 16 vCPUs, summing to 3.5 h.", "PBEsol+U single point, 4 runs (18 atoms, spin-polarised): from 21 s (24 k-points, light settings) to 36 s (40 k-points) on 4 vCPUs (Intel Xeon), summing to 2.0 min.", "PBEsol+U single point (18 atoms, 160 k-points, spin-polarised): 52 s on 16 vCPUs (Intel Xeon).", "PBEsol+U search for the lowest filling of the orbitals, 2 runs (18 atoms, 12 k-points, spin-polarised, light settings): 11 to 18 s each on 4 vCPUs (Intel Xeon).", "PBEsol+U relaxation (18 atoms, 40 k-points, spin-polarised, 9 steps): 23 s on 16 vCPUs (Intel Xeon).", "PBEsol+U single point with band energies, 3 runs (18 atoms, 160 k-points, spin-polarised): from 24 s (bands at 44 k-points) to 67 s (bands at 127 k-points) on 16 vCPUs, summing to 2.0 min.", "PBEsol+U DFPT permittivity and Born charges with their ground state (18 atoms, 80 k-points, further k-points of its own for the field's response, spin-polarised): 51 s on 16 vCPUs (Intel Xeon).", "phonopy, phonon spectrum and thermal properties from given force constants (9 atoms): 4 s on 4 vCPUs (AMD EPYC).", "phonopy, phonon spectrum and thermal properties from given force constants (9 atoms): 31 s on 1 vCPU (Intel Xeon).", "phonopy, phonon density of states from given force constants (9 atoms): 13 s on 1 vCPU (Intel Xeon).", "phonopy, phonon dispersion from given force constants (9 atoms): 1 s on 1 vCPU (Intel Xeon).", "Together these used 58 vCPU-hours."]}}